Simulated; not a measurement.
{"step": "Ru(OH)* → Ru* + OH*", "face": "Ru(10-15)", "about": "Part of a network of reactions for the thermal atomic layer deposition of Ru on itself. The slab was cut from the crystal at rev-vdW-DF2's lattice (a = 2.711, c = 4.276 Å), and is 7.2 Å thick, with its lowest 50% of atoms held. It has narrow (0001) terraces, between steps of both close-packed sorts. In rev-vdW-DF2's tests of this slab with Cl, CO and an adatom, a finer k-mesh than the energies' moved an energy of adsorption by up to 0.01 eV (0.6%), a wider cell (where the site was the same) by 0.01 eV (0.6%), and more held layers by 0.13 eV (7.0%), where the percentages are of those energies' mean size.", "method": "Plane-wave PAW DFT in our DFT code. rev-vdW-DF2 made the structures and vibrations, from starts that learned potentials proposed, and r²SCAN+rVV10, optB88-vdW and RPBE are single points on those structures. optB88-vdW is close kin to rev-vdW-DF2, so their agreement shows little, and RPBE has no dispersion, so it binds large fragments too weakly. A star marks what is adsorbed. Each fragment is alone in its cell on a clean face, where a film that grows is crowded and rough. Energies are electronic, with no zero-point energy unless they say so. The slab is Ru80, with its lowest 40 atoms held, in a cell of 1.35 nm² by 22.5 Å, with a dipole correction. Its k-mesh is 2×2 shifted for structures and 3×3 for energies, which are extrapolated from a Gaussian smearing of 0.2 eV. Each energy had a search for lower electronic states. rev-vdW-DF2's also tested for a magnet, and the other methods have spin only where it found one. Wavenumbers are with the slab held still, so by the reduced mass the stretch of a bond to one of its atoms is too low, by up to about half where that atom is much the lighter. Reactants and products are each at their lowest found, and apart, from runs that aren't among those timed here. Atoms count as bonded within 1.22 times the sum of their covalent radii plus 0.1 Å, and hollows of different stacking aren't told apart.", "search": "The learned potential PET-MAD began 18 scans and 40 guesses with the bonds half made, and refined the lowest, which it also tried at 24 other places. Another learned potential climbed from 32 copies of the lowest tops. DFT tried 3 of the lowest paths, and a lower one may exist. Moves between sites and conformers are taken to be faster than the step. One calculator jumped between all these structures, which is the likely cause of any warning on its trajectory's energy.", "known_errors": ["Against 15 barriers of small molecules on Ru, Rh, Ir and NiAl, derived from measurements (three are those of functionals that match molecular beams, one of them RPBE), the mean absolute error was 0.41 eV (46% of the mean size) in rev-vdW-DF2, 0.50 (55%) in r²SCAN+rVV10, 0.35 (39%) in optB88-vdW and 0.16 (18%) in RPBE. On average rev-vdW-DF2 put the 7 from the gas 0.56 eV (77%) too low, the 5 splittings on the surface 0.29 eV (31%) too low and the 3 recombinations 0.28 eV (22%) too high. In rev-vdW-DF2, 29 differences between them of over 0.2 eV (0.87 on average) were 58% off, and 86% had the right sign. So rev-vdW-DF2 missed our pass mark (0.2 eV and 25%, with differences under 50% off and 85% right in sign). RPBE met it. Trends between faces are barely tested. No measured case had a halogen, a precursor or a large ligand, or was on Mo or a silicide.", "In all 26 whole reactions that were checked against tabulated enthalpies (of metal halides, carbonyls and RuO₄), all four methods put the way from the gaseous precursor to the film too far uphill, by a mean 1.6 to 1.9 eV a molecule (47% to 57% of the mean size). Their spread doesn't show this error, and how it's shared among the steps is unknown.", "A random 162 steps were searched again on PET-MAD alone, about three times as hard and from another seed. In rev-vdW-DF2 its top was over 0.1 eV lower (about 14% of a typical barrier) in 24, and that much higher in 11. Only 10 of the lower ones were converged saddles that lead to the products, and those were at most 0.5 eV lower.", "As a test of the program alone, VASP made r²SCAN+rVV10 single points on the same structures for 1099 steps of smaller fragments without spin. Its barriers differed from our DFT code's by a mean 0.004 eV (0.6% of their mean size), and by at most 0.03."], "outcome": "The top is a saddle that was converged on DFT's forces, with a negative curvature along its mode. DFT relaxations from its two sides gave the structures before and after it. Those could stop at 0.05 eV/Å, so either may be a shelf and no true minimum.", "top_above_the_reactants_eV": {"rev-vdW-DF2": 0.54, "r²SCAN+rVV10": 0.62, "optB88-vdW": 0.5, "RPBE": 0.39, "range": "0.23 eV, 45% of their mean size (0.12 eV without RPBE)"}, "reaction_energy_eV": {"rev-vdW-DF2": -0.08, "r²SCAN+rVV10": -0.05, "optB88-vdW": -0.1, "RPBE": -0.19, "range": "0.14 eV, 133% of their mean size (0.05 eV without RPBE)", "signs": "agree"}, "rates": {"about": "By transition-state theory, at kT/h over the highest in free energy of the top and the two sides, with no tunnelling, diffusion or count of equivalent paths. Where two fragments meet, a constant is per site, and is to be multiplied by both coverages. The adsorbate's atoms vibrate harmonically on a rigid slab, with imaginary modes and those under 50 cm⁻¹ raised to that, which understates the entropy of what is loosely bound.", "°C": [200, 300, 400], "forward": {"rev-vdW-DF2_zero_point_change_to_the_top_eV": -0.01, "rev-vdW-DF2_prefactor_over_the_top_at_300_°C_per_s": "1.3e+13", "log10_rate_constant_per_s": {"rev-vdW-DF2": [7.4, 8.4, 9.2], "r²SCAN+rVV10": [6.6, 7.8, 8.6], "optB88-vdW": [7.9, 8.8, 9.5], "RPBE": [9.0, 9.8, 10.3], "range": [2.4, 2.0, 1.7], "range_without_RPBE": [1.3, 1.0, 0.9]}}, "backward": {"rev-vdW-DF2_zero_point_change_to_the_top_eV": -0.02, "rev-vdW-DF2_prefactor_over_the_top_at_300_°C_per_s": "6.2e+12", "log10_rate_constant_per_s": {"rev-vdW-DF2": [6.4, 7.5, 8.3], "r²SCAN+rVV10": [5.9, 7.1, 8.0], "optB88-vdW": [6.6, 7.7, 8.5], "RPBE": [6.8, 7.9, 8.6], "range": [0.9, 0.8, 0.6], "range_without_RPBE": [0.7, 0.6, 0.5]}}}, "in_rev-vdW-DF2": {"apart": {"Ru(OH)*": "Ru to 5 Ru; O to 2 Ru", "Ru*": "Ru to 5 Ru", "OH*": "O to 2 Ru"}, "along_the_path": {"before": {"eV_against_the_top_on_the_structures_mesh": -0.48, "parting_Ru1–O2_Å": 2.09, "bonded": "Ru to 5 Ru; O to 1 Ru"}, "top": {"eV_against_the_top_on_the_structures_mesh": 0.0, "parting_Ru1–O2_Å": 2.7, "bonded": "Ru to 5 Ru; O to 1 Ru"}, "after": {"eV_against_the_top_on_the_structures_mesh": -0.4, "parting_Ru1–O2_Å": 3.6, "bonded": "Ru to 5 Ru; O to 2 Ru"}}, "at_the_top": {"bonds_to_the_slab_Å": {"Ru1–Ru(s)": [2.46, 2.51, 2.6, 2.62, 2.63], "O2–Ru(s)": [2.02]}, "own_bonds_Å": {"O2–H3": 0.98}, "bader_charge_e": -0.44, "bader_charges_e": {"Ru1": 0.06, "O2": -1.05, "H3": 0.54}, "work_function_eV": {"clean": 4.87, "with_it": 4.7}, "d_band_centre_of_the_bonded_atoms_when_clean_eV": -1.45, "largest_move_of_a_slab_atom_Å": 0.1, "wavenumbers_cm-1": "173i 84 108 122 190 461 497 688 3626", "structure_Å": "Ru1 0.00 0.00 0.55; O2 1.23 2.15 1.65; H3 1.88 2.08 2.37; Ru(s) -0.21 1.36 -1.50; Ru(s) 0.07 -1.47 -1.47; Ru(s) -2.29 -0.30 -0.68; Ru(s) 2.00 1.57 -0.12; Ru(s) 2.23 -1.16 -0.13"}}, "run_times": ["a search for a fragment's poses with the learned potential PET-MAD (83 atoms): 165 s on 16 vCPUs (Intel Xeon).", "a search for a step's saddles with the learned potential PET-MAD (83 atoms): 824 s on 16 vCPUs (Intel Xeon).", "rev-vdW-DF2 search for a saddle and its ends in our DFT code, with the learned potential PET-MAD choosing the steps (83 atoms): 1,463 s on 16 vCPUs (Intel Xeon).", "rev-vdW-DF2 relaxation of a slab in our DFT code (80 atoms): 45 s on 16 vCPUs (AMD EPYC).", "rev-vdW-DF2 single point on a slab in our DFT code, with a search for lower electronic states, 3 runs (80 to 83 atoms): 29 to 407 s each on 16 vCPUs (AMD EPYC).", "r²SCAN+rVV10 single point on a slab in our DFT code, with a search for lower electronic states, 2 runs (80 to 83 atoms): 156 to 223 s each on 16 vCPUs (AMD EPYC).", "optB88-vdW single point on a slab in our DFT code, with a search for lower electronic states, 2 runs (80 to 83 atoms): 54 to 131 s each on 16 vCPUs (AMD EPYC, Intel Xeon).", "RPBE single point on a slab in our DFT code, with a search for lower electronic states, 2 runs (80 to 83 atoms): 37 to 199 s each on 16 vCPUs (AMD EPYC, Intel Xeon).", "searches for saddles and their ends with a learned potential, and not DFT (83 atoms): 24 s on one shared H100.", "rev-vdW-DF2 force constants of an adsorbate by finite differences in our DFT code (83 atoms): 389 s on 16 vCPUs (AMD EPYC)."]}